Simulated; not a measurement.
{"formula": "CsRb2LaF6", "space_group": "C2/m", "property": "electric field gradients and quadrupole couplings", "method": {"name": "r²SCAN", "program": "dft", "known_error": "In our tests on 74 crystals, 83 quadrupole couplings of various elements lay typically 10% from the measured ones, and within 25% four times in five, though small ones can be far off."}, "notes": ["The gradients are for atoms at rest. Vzz is the tensor's principal value of largest size. A coupling is the size of eQVzz/h, for the isotope's tabulated quadrupole moment Q (Stone, IAEA, INDC(NDS)-0833, 2021). A site's number counts its element's sites in the structure's order.", "The remaining notes are on the crystal's structure and ground state.", "The gap of a halide in r²SCAN is typically 25 to 35% too narrow, by our tests."], "caution": "Some of these results are doubtful; see the notes after them.", "values": {"sites": {"Cs": {"Vzz_1e21_V_per_m2": -6.32, "asymmetry": 0.21, "isotope": "133Cs", "quadrupole_coupling_size_MHz": 0.524, "highest_NQR_line_MHz": 0.112}, "Rb": {"Vzz_1e21_V_per_m2": -3.86, "asymmetry": 0.96, "isotope": "87Rb", "quadrupole_coupling_size_MHz": 12.4, "highest_NQR_line_MHz": 7.12}, "La": {"Vzz_1e21_V_per_m2": -4.57, "asymmetry": 0.79, "Vzz_axis": "along a", "isotope": "139La", "quadrupole_coupling_size_MHz": 22.8, "highest_NQR_line_MHz": 4.56}, "F1": {"Vzz_1e21_V_per_m2": 0.31, "asymmetry": 0.45}, "F2": {"Vzz_1e21_V_per_m2": 0.69, "asymmetry": 0.37}}}, "structure": {"cell": {"a": 11.945, "b": 6.987, "c": 6.997, "beta": 123.86}, "sites": [["Cs", "2a", 0, 0, 0], ["Rb", "4i", 0.2476, 0, 0.7128], ["La", "2d", 0, 0.5, 0.5], ["F", "4i", 0.2928, 0, 0.1455], ["F", "8j", 0.0853, 0.2705, 0.3717]], "relaxed_in": "r²SCAN", "starting_structure": "a calculated one from the Alexandria database"}, "ground_state": {"method": "r²SCAN", "program": "dft", "energy_above_hull_meV_per_atom": 61, "magnetic_order": "none"}, "notes_on_the_results": {"notes": ["Where the asymmetry is near 1, Vzz's sign and axis say little."]}, "run_times": {"this_property": ["r²SCAN single point with electric field gradients (10 atoms, 180 k-points): 37 s on 4 vCPUs (Intel Xeon)."]}}